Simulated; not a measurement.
{"formula": "Tm2Ni12P7", "space_group": "P-6", "property": "pair of antisites", "of": {"defect": "Ni and Tm on each other's sites", "charge": 0}, "method": {"name": "r²SCAN supercell, relaxed in a fixed cell", "program": "our DFT code", "known_error": "It wasn't checked against measurement; in our tests larger cells changed it by up to 0.52 eV, and may change it by more where the two atoms aren't neighbours or leave their sites."}, "notes": ["Two nearby atoms of unlike elements, from among Ni and Tm, were exchanged in a supercell of 63 atoms that repeats every 9.7 Å, and all atoms were relaxed in the fixed cell.", "An element's sites are numbered in the order in which the structure lists them.", "The remaining notes are on the crystal's structure and ground state.", "Tm is calculated as trivalent, with its 4f electrons held in the core, so their moment and levels are left out. Its PAW file is pslibrary's, regenerated with an added f projector that was set by agreement with VASP."], "structure": {"cell": {"a": 8.953, "c": 3.641}, "sites": [["Tm", "1a", 0, 0, 0], ["Tm", "1d", "1/3", "2/3", 0.5], ["Ni", "3j", 0.1009, 0.3955, 0], ["Ni", "3j", 0.3919, 0.2109, 0], ["Ni", "3k", 0.0483, 0.7654, 0.5], ["Ni", "3k", 0.5448, 0.1173, 0.5], ["P", "1e", "2/3", "1/3", 0], ["P", "3j", 0.0752, 0.6286, 0], ["P", "3k", 0.2609, 0.0389, 0.5]], "relaxed_in": "r²SCAN", "starting_structure": "a calculated one from the Materials Project"}, "values": {"energy_to_exchange_two_nearby_atoms_eV": 2.77}, "ground_state": {"method": "r²SCAN", "program": "our DFT code", "energy_above_hull_meV_per_atom": 0, "magnetic_order_without_4f_moments": "none"}, "notes_on_the_results": {"notes": ["The cheapest pair that stays exchanged is Ni4–Tm1 (4.80 Å), whose exchange takes 2.77 eV.", "The mean distance to the atoms that were nearest to each site goes from 2.46 to 2.69 Å with Tm on Ni4's site (5 P) and from 2.93 to 3.02 Å with Ni on Tm1's site (9 Ni and 6 P, which end at 2.20 to 3.69 Å). Those atoms are each site's nearest before the swap, and needn't be so afterwards. The distances that shorten by 0.4 Å or more, to under 3.6 Å, are 1 Ni–Tm from 3.64 to 2.71 Å, 3 Ni–P from 2.84 to 2.23 Å, 2 Ni–Ni from 2.97 to 2.51 Å and 2 P–P from 3.64 to 3.19 Å. One Ni atom moves by 1.0 Å.", "One P lies 5.2 Å away, about as far as the supercell reaches, yet its bond to one Ni, which is 4.7 Å from the defect, goes from 2.53 to 2.40 Å. So the distortion may be that of the defect and its copies together, and a lone one's may differ. A learned potential (PET-OMat) gave DFT its first guesses. It also pushed the atoms around this pair to look for other minima, and the lowest that it reached in that way led DFT to a higher form. Also relaxed: another Ni4–Tm1 (4.80 Å) from its first guess, 0.02 eV higher; another Ni4–Tm1 (4.80 Å) from a pushed guess, 0.04 eV higher; Ni2–Tm1 (3.04 Å) from a pushed guess, 0.20 eV higher; Ni4–Tm2 (3.50 Å), 0.22 eV higher; Ni2–Tm1 (3.04 Å) from its first guess, 0.25 eV higher; Ni4–Tm1 (4.80 Å) from a pushed guess, 0.30 eV higher; Ni3–Tm2 (4.78 Å) from a pushed guess, 2.41 eV higher; Ni3–Tm2 (4.78 Å) from its first guess, 2.51 eV higher. Part of that comparison is only on the relaxation's coarser k-points. Ni1–Tm2 (2.91 Å), Ni3–Tm2 (3.09 Å) and Ni3–Tm1 (2.97 Å) don't count, since on relaxing one of the two atoms goes back to its own site. But the exchange of Ni1–Tm2 (2.91 Å) then leaves another defect, with an atom of Ni 1.6 Å from the nearest Ni site. That takes only about 1.6 eV, on the relaxation's k-points and with no further check, so the crystal may disorder more easily than its swap suggests. Ni3–Tm2 (4.78 Å), which is much dearer, fails a check, so its own energy is unsure. Of the 7 atoms over 5.0 Å away, it moves 1 by more than the 0.5 Å that is allowed. The largest such move is Ni's 0.53 Å, so the supercell may be too small for it, or the crystal unstable. Further pairs were relaxed only with that potential, which puts Ni2–Tm2 (4.98 Å), Ni2–Tm2 (4.73 Å), Ni1–Tm1 (3.19 Å) and 2 more higher, though it can misrank them."]}, "run_times": {"this_property": ["The learned potential PET-OMat, relaxations of a supercell with an antisite pair, 2 runs (63 atoms): 47 s (3 defect positions) and 2.1 min (10 defect positions) on 16 vCPUs (AMD EPYC).", "Our DFT code, r²SCAN relaxation in a fixed cell, 15 runs (63 atoms, 3×3×3 k-mesh): from 93 s (5 steps) to 6.5 min (22 steps) on 16 vCPUs (AMD EPYC), summing to 45 min.", "Our DFT code, r²SCAN single point, 28 runs: from 45 s (21 atoms, 648 k-points) to 8.7 min (63 atoms, 6×6×6 k-mesh) on 16 vCPUs (AMD EPYC), summing to 92 min.", "Our DFT code, r²SCAN single point (21 atoms, 81 k-points): 34 s on 4 vCPUs (AMD EPYC).", "Our DFT code, r²SCAN single point (63 atoms, 6×6×6 k-mesh, spin-polarised): 6.7 min on 32 vCPUs (AMD EPYC).", "Together these used 41 vCPU-hours.", "Its runs, timed or not, include those on the perfect crystal."]}}